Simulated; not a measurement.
{"formula": "Tl2Te2Se3", "space_group": "C2/m", "property": "optical response and colour of a metal", "method": {"name": "r²SCAN+rVV10", "program": "dft", "known_error": "In our tests on 21 metals, its reflectance near 633 nm missed the measured one by 4 percentage points in the median, but by 19 to 28 in copper, TiN and AuAl₂, and in an earlier test by 38 in VN."}, "notes": ["The spectrum is that of independent particles, without local fields or spin–orbit coupling. The free electrons' damping isn't calculated, but taken as 0.1 eV. The transitions between bands are smeared by 0.1 eV, and their lifetimes, which would smooth peaks and dips, are left out.", "A reflectance is a flat surface's at normal incidence, and the colour is that of its mirror reflection in daylight. They and ε are means over polarisations. The film is free-standing and has that mean ε, and the sunlight is AM1.5G. The sphere is far smaller than the wavelength, and a value for a range is a mean over photon energy. The dip is the lowest clear local minimum from 390 to 750 nm, and its place is only rough.", "Local fields would change ε most for light polarised perpendicular to its layers.", "The lowest plasmon is taken as the first energy at which ε₁ rises through zero with an ε₂ under 2, or under 5 if that zero is sharp. The strongest peak of energy loss can lie far higher. Over 8 eV ε₁ often grazes zero, so the plasmon can be many eV wide, and another zero could have counted. Its energy hasn't been tested against measurement."], "structure": {"cell": {"a": 13.952, "b": 4.843, "c": 6.403, "beta": 91.16}, "sites": [["Tl", "4i", 0.3946, 0, 0.2195], ["Te", "4i", 0.1357, 0, 0.3286], ["Se", "2a", 0, 0, 0], ["Se", "4i", 0.2965, 0, 0.7631]], "relaxed_in": "r²SCAN+rVV10", "starting_structure": "a calculated one from the Alexandria database"}, "values": {"unscreened_plasma_energy_of_free_electrons_eV": 4.09, "least_unscreened_plasma_energy_over_polarisations_eV": 0.94, "polarisation_of_plasmon_and_onset": "in the direction in which the crystal conducts best", "lowest_plasmon_eV": 13.86, "interband_onset_eV": null, "reflectance_percent": {"450 nm": 38, "550 nm": 35, "633 nm": 35, "650 nm": 35}, "permittivity_at_633_nm": {"ε1": 7.9, "ε2": 7.6}, "dip_in_reflectance": {"wavelength_nm": 520, "reflectance_percent": 34}, "interband_ε2": {"0.5 eV": 12, "0.75 eV": 3.7, "1 eV": 2.4, "1.25 eV": 2.9, "1.5 eV": 5.6, "2 eV": 7.9, "3 eV": 12, "5 eV": 8.2}, "colour_CIELAB": {"L*": 66, "a*": 2, "b*": -3, "C*": 4}, "sunlight_absorbed_by_an_opaque_piece_percent": 58, "daylight_through_a_10_nm_film_percent": 41, "width_of_hyperbolic_range_eV": 0.86, "absorption_of_a_small_sphere_in_water_um2_per_um3": {"400 to 700 nm": 11, "700 to 1350 nm": 7.5}, "mean_interband_ε2_from_800_to_2500_nm": 4.1}, "ground_state": {"method": "r²SCAN+rVV10", "program": "dft", "energy_above_hull_meV_per_atom": 73, "magnetic_order": "none"}, "notes_on_the_results": {"notes": ["The free electrons' plasma energy is 4.09 eV (5.8 along b, 4.0 at 43° from a and 0.9 at 42° from c). The plasmon is given for light polarised in the direction in which the crystal conducts best. That polarisation's ε₁ first rises through zero at 1.93 eV, but with an ε₂ of 7.8 that is too damped to count as a plasmon. The lowest zero that is sharp, or has little loss, is the plasmon at 13.86 eV.", "Up to 8 eV, the mean ε₂ of the transitions between bands has a local peak of 12 at 3.2 eV. For light polarised in the direction in which the crystal conducts best, the ε₂ of the transitions between bands is already over 1 at 0.3 eV, the lowest energy that is looked at, so no onset is given. A clear window, in which it stays under 1 just above the plasmon, is looked for only where the plasmon lies under 5 eV.", "At 633 nm, by axis, ε is 0.39 + 7.8i along b, 9.1 + 3.6i at 25° from a and 14 + 12i at 26° from c. Depending on the polarisation, the reflectance runs from 27 to 41%, a contrast of 14 points.", "Between 0.5 and 5 eV, a small sphere of it in water absorbs with its most prominent peak at 1.02 eV, where its cross-section for each volume is 10 μm² per μm³ and ε is −3.0 + 3.7i for the polarisation that absorbs most. By 5 eV that cross-section has risen further, to 57. The sphere's plasmon needs ε₁ near −3.5 and a small ε₂.", "From 0.47 eV to 1.33 eV the crystal is hyperbolic: ε₁ is negative for one polarisation and positive for another, and in both larger in size than ε₂. The loss matters least at 0.92 eV, where ε is −37 + 7.9i along b and 7.4 + 1.6i at 39° from c. Its lower end is set by the positive ε₁, and just beyond it ε is 3.6 + 3.7i at 41° from c. Its upper end is set by the negative ε₁, and just beyond it ε is −6.7 + 7.0i along b."]}, "run_times": {"this_property": ["r²SCAN+rVV10 single point with independent-particle optics (7 atoms, 288 k-points, 144-point k-mesh for the optics, 113 bands, k·p interpolation between the k-points): 33 s on 16 vCPUs (Intel Xeon)."]}}